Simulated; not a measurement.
{"formula": "Sn3O4", "space_group": "Pbam", "property": "refractive index and optical absorption", "method": {"name": "r²SCAN by independent particles, moved to HSE06's gap, without excitons, local fields, phonons or spin–orbit coupling", "program": "dft", "known_error": "In our tests on 54 crystals with direct gaps over 1.2 eV, it missed the refractive index measured below the gap by 3% on average, while Abbe numbers were about a quarter too high, and absorption near the edge was often only half the measured."}, "notes": ["The onsets share the error of HSE06's gap. In our tests on 31 oxides and halides of Zn, Cd, Ga, In, Ge, Sn or Sb, HSE06's gap was nearly always narrower than the measured one, by 0.55 eV on average.", "Coordinates of k are in the reciprocal axes of the conventional cell.", "The remaining notes are on the crystal's structure and ground state.", "The gap in r²SCAN is typically 20 to 30% too narrow, by our tests."], "caution": "Some of these results are doubtful; see the notes after them.", "values": {"refractive_index_at_long_wavelengths": 2.29, "electronic_permittivity": 5.24, "refractive_index_at_589_nm": 2.48, "refractive_index_at_589_nm_by_polarisation": {"along a": 2.23, "along b": 2.41, "along c": 2.78}, "birefringence_at_long_wavelengths": 0.377, "birefringence_at_589_nm": 0.557, "abbe_number": null, "onset_of_direct_absorption_at_1_per_μm_eV": 2.78, "onset_above_band_gap_eV": 1.01, "onset_of_direct_absorption_at_10_per_μm_eV": 3.05, "direct_absorption_at_589_nm_per_μm": 0.85, "efficiency_of_an_ideal_solar_cell_0.5_μm_thick_by_direct_absorption_percent": 13.9}, "structure": {"cell": {"a": 7.695, "b": 9.302, "c": 3.234}, "sites": [["Sn", "2a", 0, 0, 0], ["Sn", "4h", 0.1054, 0.3164, 0.5], ["O", "4g", 0.1682, 0.1726, 0], ["O", "4h", 0.1219, 0.8959, 0.5]], "relaxed_in": "r²SCAN", "starting_structure": "a guess, made by putting other elements into another crystal's structure, and relaxing or resizing it with learned potentials"}, "ground_state": {"method": "r²SCAN", "program": "dft", "energy_above_hull_meV_per_atom": 118, "magnetic_order": "none"}, "notes_on_the_results": {"notes": ["Every transition is moved up by 0.40 eV, which makes the least direct gap 1.82 eV, as in HSE06. The band gap in HSE06 is 1.78 eV, and without phonons nothing is absorbed between the two.", "The transition across r²SCAN's least direct gap, at a point near k = (0, 0.33, 0.5), is forbidden or nearly so: its Kane energy 2|p|²/m is under 0.01 eV. The first transition at that point whose mean Kane energy is 1 eV or more lies 1.25 eV higher.", "Direct absorption that is under 1 per μm, but can still matter in a thick piece, begins at the least direct gap of 1.82 eV.", "Some polarisation reaches 1 per μm at 1.89 eV, but from 2.58 to 2.76 eV none does, and only at 3.00 eV do they all. By axis, it is first reached at 2.98 eV along a, 2.76 eV along b and 1.89 eV along c. In between, the strongest absorption falls back to 0.42 per μm, at 2.74 eV.", "Up to 9 eV, the mean ε₂, smoothed, has peaks of 6.1 at 3.4 eV, 4.9 at 5.2 eV and 6.4 at 6.3 eV.", "Light of 589 nm lies above the direct gap, so the index there is the real part of a complex one, which we haven't tested and which can change fast with the wavelength. The mean index rises by 0.1598 from 656 to 486 nm, for an Abbe number of 9.3, which doesn't count, since the crystal absorbs at or near those wavelengths.", "Sunlight (AM1.5G) offers 20.2 mA/cm² above the band gap of 1.78 eV, of which a film 500 nm thick on a mirror, with no reflection at its front, absorbs 10.3. With only the radiative loss of a perfect absorber with that gap, a film's efficiency would be 13.9%.", "A weaker band lies below the main absorption, and the onset at 1 per μm may be either's.", "The remaining notes are on the crystal's structure and ground state.", "Another structure of this formula, one built by analogy with a form of Pb₃O₄, in space group P4_2/mbc, lies 81 meV per atom below the crystal."]}, "run_times": {"this_property": ["HSE06 single point with band energies (14 atoms, 72 k-points, bands at 7 k-points): 32 s on 16 vCPUs (AMD EPYC).", "r²SCAN single point with independent-particle optics, 2 runs (14 atoms, 84 k-points): 16 s (1 k-point for the optics, 20 empty bands) and 4.9 min (48 empty bands) on 4 vCPUs (AMD EPYC).", "Together these used 29 vCPU-minutes."]}}